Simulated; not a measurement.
{"formula": "Y2MnPt3Ga4", "space_group": "P-4m2", "property": "magnetic ground state among collinear orders", "method": {"name": "r²SCAN", "program": "dft", "known_error": "On metals of V to Ni other than oxides and halides in our tests, it told rightly whether a magnet has a net moment or is an antiferromagnet in 82 of 96, made strong magnets' net moments 14% too large on average, and gave moments to 13 of 22 that have no magnetic order. Its competing phases and elements may have used any of our builds. Put on one zero, their energies agreed within 0.13 meV per atom in nine of ten, but about one magnetic run in fifty ended in another state."}, "notes": ["The moments are spins alone, and a site's is that within a sphere whose radius is about 0.4 of its atom's shortest bond.", "A label such as Pt2 counts that element's sites, in the structure's order.", "The values with spin–orbit coupling rest on a further run, with no atom moved and the spins started along c. All the others leave it out.", "Plain r²SCAN's moments in the antiferromagnetic metals that we tested were about right where the measured ones are large, but 1 to 2 μB too high where those are about 2 μB or less. Plain r²SCAN also gives moments, small or large, to many metals that have no magnetic order."], "caution": "Some of these results are doubtful; see the notes after them.", "structure": {"cell": {"a": 4.083, "c": 10.992}, "sites": [["Y", "2g", 0, 0.5, 0.2518], ["Mn", "1a", 0, 0, 0], ["Pt", "1b", 0.5, 0.5, 0], ["Pt", "2g", 0, 0.5, 0.6369], ["Ga", "1c", 0.5, 0.5, 0.5], ["Ga", "1d", 0, 0, 0.5], ["Ga", "2g", 0, 0.5, 0.8607]], "relaxed_in": "r²SCAN", "starting_structure": "a calculated one from the Alexandria database"}, "values": {"magnetic_order": "antiferromagnetic", "kind_of_order_is_decided_in_this_method": true, "net_moment_μB_per_formula_unit": 0.0, "site_moments_μB": {"Mn": [3.77, -3.77], "Pt2": [0.04, -0.04, 0.0], "Ga3": [0.04, -0.04, 0.0]}, "with_spin_orbit": {"sizes_of_spin_moments_μB": {"Mn": 3.76}}, "without_it_on_the_same_k_points": {"sizes_of_spin_moments_μB": {"Mn": 3.77}}, "list_of_orders": [{"order": "the ground state's order (spins opposed in half of the Mn–Mn pairs at 4.09 Å and none at 10.97 Å)", "energy_meV_per_magnetic_atom": -103}, {"order": "spins opposed in half of the Mn–Mn pairs at 4.09 Å and all at 10.97 Å", "energy_meV_per_magnetic_atom": -91}, {"order": "spins opposed in none of the Mn–Mn pairs at 4.09 Å and all at 10.97 Å", "energy_meV_per_magnetic_atom": -34}, {"order": "parallel spins", "energy_meV_per_magnetic_atom": 0}, {"order": "spins opposed in all of the Mn–Mn pairs at 4.09 Å and all at 10.97 Å", "energy_meV_per_magnetic_atom": 73}]}, "ground_state": {"method": "r²SCAN", "program": "dft", "energy_above_hull_meV_per_atom": 31}, "notes_on_the_results": {"notes": ["By their coarse meshes of k-points, the list's energies can be several meV off.", "Spins are opposed in half of the Mn–Mn pairs at 4.08 Å and in all at 5.77 Å. The spins form alternating (100) layers, 4.1 Å apart.", "This is the lowest state found from six collinear starts. The list's distances and energies, per Mn, are from rougher runs with fewer k-points, on the structure relaxed from parallel spins. With the two compared states relaxed and with the full k-points, this state lies 100 meV per Mn below parallel spins. The list leaves out further states, from +92 up."]}}